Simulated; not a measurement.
{"formula": "Pb", "space_group": "Fm-3m", "property": "optical response and colour of a metal", "method": {"name": "r²SCAN", "program": "dft", "known_error": "In our tests on 21 metals, its reflectance near 633 nm missed the measured one by 4 percentage points in the median, but by 19 to 28 in copper, TiN and AuAl₂, and in an earlier test by 38 in VN."}, "notes": ["The spectrum is that of independent particles, without local fields or spin–orbit coupling. The free electrons' damping isn't calculated, but taken as 0.1 eV. The transitions between bands are smeared by 0.1 eV, and their lifetimes, which would smooth peaks and dips, are left out.", "A reflectance is a flat surface's at normal incidence, and the colour is that of its mirror reflection in daylight. They and ε are means over polarisations. The film is free-standing and has that mean ε, and the sunlight is AM1.5G. The sphere is far smaller than the wavelength, and a value for a range is a mean over photon energy.", "The lowest plasmon is taken as the first energy at which ε₁ rises through zero with an ε₂ under 2, or under 5 if that zero is sharp. The strongest peak of energy loss can lie far higher. Over 8 eV ε₁ often grazes zero, so the plasmon can be many eV wide, and another zero could have counted. Its energy hasn't been tested against measurement."], "caution": "The crystal's structure or ground state is in some doubt; see the notes after the results.", "values": {"unscreened_plasma_energy_of_free_electrons_eV": 9.43, "lowest_plasmon_eV": 12.49, "interband_onset_eV": 0.69, "reflectance_percent": {"450 nm": 71, "550 nm": 71, "633 nm": 68, "650 nm": 67}, "permittivity_at_633_nm": {"ε1": -12, "ε2": 29}, "interband_ε2": {"0.5 eV": 0.01, "0.75 eV": 2.2, "1 eV": 6.3, "1.25 eV": 7.2, "1.5 eV": 13, "2 eV": 28, "3 eV": 14, "5 eV": 1.7}, "plasmonic_quality_−ε1/ε2_at_633_nm": 0.41, "colour_CIELAB": {"L*": 87, "a*": 1, "b*": -2, "C*": 2}, "sunlight_absorbed_by_an_opaque_piece_percent": 23, "daylight_through_a_10_nm_film_percent": 14, "absorption_of_a_small_sphere_in_water_um2_per_um3": {"400 to 700 nm": 8.8, "700 to 1350 nm": 3.9}, "mean_interband_ε2_from_800_to_2500_nm": 5.7}, "structure": {"cell": {"a": 4.997}, "sites": [["Pb", "4a", 0, 0, 0]], "relaxed_in": "r²SCAN", "starting_structure": "a calculated one from the Materials Project"}, "measured": ["The measured plasma energy is 7.36 eV, from a Drude fit to permittivity (assessed by Ordal et al., Applied Optics, 1985)."], "ground_state": {"method": "r²SCAN", "program": "dft", "energy_above_hull_meV_per_atom": 0, "magnetic_order": "none"}, "notes_on_the_results": {"notes": ["With the transitions between bands, the lowest plasmon lies at 12.49 eV, where the mean ε₁ rises through zero and ε₂, with the free electrons' part, is 0.42.", "Up to 8 eV, the mean ε₂ of the transitions between bands has a local peak of 28 at 1.9 eV. It first reaches 1 at 0.69 eV. A clear window, in which it stays under 1 just above the plasmon, is looked for only where the plasmon lies under 5 eV.", "Between 0.5 and 5 eV, a small sphere of it in water absorbs with its most prominent peak at 1.52 eV, where its cross-section for each volume is 8.5 μm² per μm³ and ε is −9.4 + 17i. By 5 eV that cross-section has risen further, to 64. The sphere's plasmon needs ε₁ near −3.5 and a small ε₂.", "The remaining notes are on the crystal's structure and ground state.", "The crystal's relaxation moved far from the starting structure.", "The crystal's relaxation began in space group C2/m with 2 atoms in the primitive cell, and ended within 0.03 Å of the higher symmetry of space group Fm-3m."]}, "run_times": {"this_property": ["r²SCAN single point with independent-particle optics (1 atom, 12×12×12 k-mesh, 18 bands, k·p interpolation between the k-points): 21 s on 4 vCPUs (AMD EPYC)."]}}